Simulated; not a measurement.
{"title": "The residual resistivity of CoSi (B20) with Co on sites of Si, 3.1 for each 100 of all its sites, which is 6% of its Si sites: a null result", "composition, at.%": {"Co": 53.1, "Si": 46.9}, "the perfect crystal": "CoSi (B20), P2_13 (198)", "series": ["The residual resistivity of CoSi (B20) with Co on sites of Si", "The residual resistivity of CoSi (B20) with defects, about 3 for each 100 of all the crystal's sites", "The residual resistivity of silicides with the other element on sites of Si, about 3 for each 100 of all the crystal's sites"], "method": "The Kubo–Greenwood formula, summed by our own script on the levels and velocities of plane-wave PAW DFT in VASP 6.6.1, in PBEsol, r²SCAN and LDA, all on structures that PBEsol relaxed at 400 eV on 2×2×2 k-points. Each method has one self-consistent run on each cell, on 8 other inequivalent k-points, at 400 eV, with a Gaussian smearing of 0.1 eV and the PBE PAW datasets Si and Co. The moments are collinear and began parallel, but were free to turn over, and no other magnetic order was tried. Each spin's resistivity is fitted alone, and the two are combined in parallel, as if no spin flipped. PBEsol comes first, since r²SCAN tends to overestimate metals' moments. Since weak moments are easily lost, each run's charge first settled without spin, and moments of 0.8 μB on each Co then had 20 steps of plain mixing, before Pulay's. The last relaxations began in the same way. The perfect crystal was run without spin. A periodic cell conducts perfectly by itself, so each one's conductivity, as a mean over directions, was summed with an added scattering rate η of 0.1 to 0.5 eV (a Lorentzian's half width), and fitted to 1/(ρ + aη) + cη. The result is the cells' mean ρ, and the extrapolation is our own. The atoms are at rest, so it leaves out phonons, as well as grain boundaries, surfaces, spin–orbit coupling and localisation beyond the cell.", "structures found by": "Three supercells of different shapes each had 96 Co and 96 Si sites. In each, 6 random Si atoms were replaced by Co. Each cell was shaken and relaxed on the learned potential PET-MAD, and PBEsol then relaxed its atoms and its cell. PBEsol relaxed it again with spin, both from there and from the unrelaxed sites, and the lower end was kept. The disorder is frozen in, and wasn't annealed. We didn't calculate whether the crystal would hold so much, or would hold it in this form, so a real film may instead have other defects, clusters or a second phase.", "our tests": "We compared about 680 of our results with about 3 defects for each 100 sites, in PBEsol, with the dilute limit by another method and program, which they needn't match exactly. In hosts with ample carriers, about 530 defects with no spin gave a median of 0.99 times that limit, with four fifths between 0.78 and 1.22 times, and all between 0.3 and 2.5. Another 70 weak scatterers, whose limit is under 5 µΩ·cm, gave 0.8 to 2.3 times, and 34 that were run with spin 0.2 to 1.9. In semimetals and other hosts with few carriers, 46 gave 0.1 to 3.3 times. That leaves out the cases that we call unresolved and ten whose guests lay in another place, and no larger amount was compared. The functionals share these errors, so their spread is no bound on them.", "lab check": "This method narrowly passed its lab check on crystals. r²SCAN (or PBEsol, for three with moments) was off by a factor of 1.32 on average, where our limit for passing is 1.35, against the measured residual resistivities of 21 crystals with 2 to 26% of vacancies or solutes. It gave 0.6 to 1.3 times the measured value, but 3.5 times for one nitride whose perfect crystal is unstable. It put in the right order all ten pairs that differ only in amount, and whose measured values differ by over 20%. None had interstitials or exchanged atoms, and none was of NiAl, TiN, Ru, Mo, Rh or Ir.", "results": {"PBEsol": {"the residual resistivity, in µΩ·cm": null, "what the fit gave, which isn't to be taken as the resistivity, µΩ·cm": 274, "the same for the perfect crystal, which should give zero, µΩ·cm": 312.2, "states at the Fermi level, per eV and atom": 0.55, "the perfect crystal's states there": 0.16, "mean and largest size of an atom's moment, μB": [0.11, 1.69], "each cell's net moment and the sum of its atoms' moments' sizes, μB": [[18.7, 19.0], [21.8, 21.9], [21.6, 21.6]]}, "r²SCAN": {"the residual resistivity, in µΩ·cm": null, "what the fit gave, which isn't to be taken as the resistivity, µΩ·cm": 337, "the same for the perfect crystal, which should give zero, µΩ·cm": 372.5, "states at the Fermi level, per eV and atom": 0.35, "the perfect crystal's states there": 0.15, "mean and largest size of an atom's moment, μB": [0.2, 1.96], "each cell's net moment and the sum of its atoms' moments' sizes, μB": [[33.5, 37.5], [33.6, 38.1], [33.9, 38.4]]}, "LDA": {"the residual resistivity, in µΩ·cm": null, "what the fit gave, which isn't to be taken as the resistivity, µΩ·cm": 265, "the same for the perfect crystal, which should give zero, µΩ·cm": 290.7, "states at the Fermi level, per eV and atom": 0.57, "the perfect crystal's states there": 0.17, "mean and largest size of an atom's moment, μB": [0.08, 1.54], "each cell's net moment and the sum of its atoms' moments' sizes, μB": [[14.7, 14.9], [16.7, 16.7], [16.7, 16.7]]}}, "the relaxed cells, in PBEsol": {"density, g/cm³": 6.99, "the perfect crystal's density, g/cm³": 6.85, "swelling over the perfect crystal with as many sites, % by volume (unsure by 0.5 points or more)": 0.1, "the largest principal strain of any cell against the perfect crystal, at equal volumes, % (unsure by up to 2 points)": 0.4, "rms move of the atoms from their sites, Å": 0.06, "shortest and typical distance from an atom of the first element to the nearest of the second, Å": {"Si–Si": [2.61, 2.69], "Si–Co": [2.21, 2.29], "Co–Co": [2.33, 2.64]}}, "the first cell": {"vectors, Å": [[0.03, -8.788, -8.783], [-0.016, -8.768, 8.762], [-13.16, 0.01, 0.034]], "atoms, Å": [["Si", -5.08, -9.45, 3.71], ["Si", -5.9, -12.45, 1.53], ["Si", -8.1, -11.66, 2.89], ["Si", -7.26, -10.28, 0.7], ["Si", -5.1, -5.07, -0.66], ["Si", -5.89, -8.1, -2.86], ["Si", -8.1, -7.29, -1.49], ["Si", -7.3, -5.91, -3.68], ["Si", -5.08, -5.08, 3.72], ["Si", -5.88, -8.09, 1.52], ["Si", -8.08, -7.27, 2.9], ["Si", -7.27, -5.91, 0.7], ["Si", -4.99, -13.86, -0.66], ["Si", -5.86, -8.11, 5.97], ["Si", -8.09, -7.25, 7.26], ["Si", -7.26, -5.9, 5.1], ["Si", -5.92, -3.69, -2.86], ["Si", -8.1, -2.88, -1.48], ["Si", -7.29, -10.27, 5.07], ["Si", -5.09, -9.42, -5.15], ["Si", -5.92, -3.72, 1.52], ["Si", -8.08, -2.9, 2.88], ["Si", -7.13, -1.37, 0.69], ["Si", -5.05, -9.45, -0.69], ["Si", -5.86, -12.48, -2.87], ["Si", -8.06, -11.68, -1.49], ["Si", -7.24, -10.3, -3.69], ["Si", -5.06, -5.09, -4.97], ["Si", -8.01, -7.32, -5.92], ["Si", -7.21, -14.72, 0.74], ["Si", -0.69, -9.46, 3.68], ["Si", -3.66, -11.64, 2.86], ["Si", -2.84, -10.32, 0.71], ["Si", -0.71, -5.05, -0.69], ["Si", -1.55, -8.0, -2.93], ["Si", -3.68, -7.22, -1.56], ["Si", -0.69, -5.08, 3.68], ["Si", -1.51, -8.08, 1.49], ["Si", -3.7, -7.27, 2.89], ["Si", -2.89, -5.88, 0.69], ["Si", -0.77, -13.82, -0.6], ["Si", -1.49, -8.08, 5.88], ["Si", -3.67, -16.05, -1.45], ["Si", -2.87, -5.9, 5.08], ["Si", -0.68, -9.47, 8.06], ["Si", -1.56, -3.76, -2.9], ["Si", -3.76, -2.78, -1.43], ["Si", -2.91, -10.27, 5.08], ["Si", -0.59, -9.49, -5.07], ["Si", -1.51, -3.69, 1.52], ["Si", -3.64, -11.68, -5.86], ["Si", -2.94, -1.46, 0.66], ["Si", -0.7, -9.43, -0.7], ["Si", -1.47, -12.47, -2.88], ["Si", -3.68, -11.63, -1.52], ["Si", -2.87, -10.28, -3.72], ["Si", -0.77, -13.84, 3.64], ["Si", -1.44, -8.06, -7.29], ["Si", -3.71, -7.25, -5.9], ["Si", -9.48, -9.47, 3.7], ["Si", -10.27, -12.47, 1.51], ["Si", -12.57, -11.71, 2.83], ["Si", -11.65, -10.27, 0.7], ["Si", -9.47, -5.09, -0.67], ["Si", -10.31, -8.17, -2.9], ["Si", -12.47, -7.25, -1.48], ["Si", -11.65, -5.89, -3.69], ["Si", -9.45, -5.09, 3.71], ["Si", -10.28, -8.09, 1.52], ["Si", -12.47, -7.26, 2.9], ["Si", -11.66, -5.88, 0.71], ["Si", -9.42, -13.85, -0.69], ["Si", -10.29, -8.08, 5.9], ["Si", -12.46, -7.25, 7.28], ["Si", -11.66, -5.89, 5.1], ["Si", -9.45, -0.7, -0.68], ["Si", -10.29, -3.71, -2.88], ["Si", -12.48, -2.89, -1.48], ["Si", -11.68, -10.29, 5.06], ["Si", -9.5, -9.52, -5.03], ["Si", -10.26, -3.71, 1.51], ["Si", -12.41, -11.62, -5.82], ["Si", -11.64, -1.51, 0.69], ["Si", -9.46, -9.46, -0.67], ["Si", -10.29, -12.42, -2.91], ["Si", -12.43, -11.6, -1.58], ["Si", -9.45, -5.09, -5.06], ["Si", -10.23, -8.1, -7.26], ["Si", -12.42, -7.29, -5.86], ["Si", -11.6, -14.65, 0.67], ["Co", -8.11, -12.55, 0.66], ["Co", -7.22, -9.41, 2.84], ["Co", -5.02, -10.31, 1.57], ["Co", -5.95, -11.59, 3.76], ["Co", -8.15, -8.15, -3.74], ["Co", -7.25, -5.03, -1.54], ["Co", -5.09, -5.92, -2.79], ["Co", -5.95, -7.22, -0.63], ["Co", -8.13, -8.14, 0.66], ["Co", -7.21, -5.05, 2.85], ["Co", -5.03, -5.95, 1.57], ["Co", -5.94, -7.23, 3.79], ["Co", -8.15, -8.13, 5.04], ["Co", -7.17, -13.81, -1.55], ["Co", -4.98, -14.73, -2.82], ["Co", -5.92, -15.94, -0.66], ["Co", -8.17, -12.52, 5.03], ["Co", -7.28, -9.42, 7.21], ["Co", -5.07, -10.32, 5.93], ["Co", -5.98, -2.86, -0.62], ["Co", -5.06, -0.6, -0.55], ["Co", -8.13, -3.76, 0.64], ["Co", -7.27, -9.48, -5.87], ["Co", -4.98, -1.66, 1.64], ["Co", -5.92, -11.63, -5.01], ["Co", -8.1, -12.55, -3.73], ["Co", -7.21, -9.41, -1.55], ["Co", -5.01, -10.32, -2.84], ["Co", -5.92, -11.59, -0.63], ["Co", -8.15, -16.9, 0.61], ["Co", -7.2, -13.79, 2.86], ["Co", -5.02, -14.63, 1.56], ["Co", -5.95, -7.21, -4.97], ["Co", -5.8, -8.17, -7.27], ["Co", -3.79, -12.47, 0.64], ["Co", -2.83, -9.39, 2.83], ["Co", -0.63, -10.29, 1.51], ["Co", -1.58, -11.58, 3.78], ["Co", -1.55, -12.57, 1.51], ["Co", -3.77, -8.19, -3.78], ["Co", -2.89, -4.97, -1.49], ["Co", -0.6, -5.92, -2.82], ["Co", -1.56, -7.19, -0.65], ["Co", -2.86, -5.93, -3.69], ["Co", -3.74, -8.13, 0.62], ["Co", -2.83, -5.03, 2.84], ["Co", -0.64, -5.94, 1.55], ["Co", -1.55, -7.21, 3.74], ["Co", -3.74, -8.12, 5.04], ["Co", -2.82, -13.78, -1.6], ["Co", -0.6, -14.7, -2.82], ["Co", -1.46, -16.04, -0.71], ["Co", -3.8, -12.45, 5.07], ["Co", -2.8, -9.38, 7.2], ["Co", -0.65, -10.36, 5.92], ["Co", -1.57, -2.82, -0.62], ["Co", -3.76, -3.75, 0.66], ["Co", -2.77, -9.42, -5.96], ["Co", -0.63, -1.56, 1.55], ["Co", -1.52, -11.61, -5.02], ["Co", -3.73, -12.54, -3.74], ["Co", -2.83, -9.38, -1.57], ["Co", -0.68, -10.27, -2.84], ["Co", -1.53, -11.58, -0.7], ["Co", -3.6, -16.81, 0.68], ["Co", -2.96, -13.81, 2.91], ["Co", -0.5, -14.77, 1.55], ["Co", -1.49, -7.26, -5.1], ["Co", -2.76, -14.6, 0.7], ["Co", -12.46, -12.49, 0.59], ["Co", -11.62, -9.41, 2.84], ["Co", -9.41, -10.33, 1.56], ["Co", -10.37, -11.61, 3.74], ["Co", -12.53, -8.08, -3.69], ["Co", -11.61, -5.01, -1.54], ["Co", -9.43, -5.98, -2.82], ["Co", -10.34, -7.22, -0.62], ["Co", -12.52, -8.11, 0.66], ["Co", -11.61, -5.02, 2.84], ["Co", -9.41, -5.95, 1.57], ["Co", -10.33, -7.22, 3.76], ["Co", -12.53, -8.13, 5.04], ["Co", -11.57, -13.78, -1.55], ["Co", -9.4, -14.72, -2.82], ["Co", -10.29, -15.99, -0.64], ["Co", -12.56, -12.53, 5.02], ["Co", -11.61, -9.41, 7.21], ["Co", -9.44, -10.34, 5.93], ["Co", -10.33, -2.84, -0.63], ["Co", -12.53, -3.74, 0.67], ["Co", -11.55, -9.41, -5.99], ["Co", -9.37, -1.56, 1.54], ["Co", -10.24, -11.69, -5.09], ["Co", -12.52, -12.59, -3.74], ["Co", -11.63, -9.38, -1.49], ["Co", -9.34, -10.35, -2.78], ["Co", -10.31, -11.6, -0.63], ["Co", -11.61, -10.31, -3.72], ["Co", -12.48, -16.93, 0.62], ["Co", -11.59, -13.79, 2.83], ["Co", -9.38, -14.72, 1.57], ["Co", -10.3, -7.23, -5.02]]}, "notes_on_the_results": {"doubts": ["This method couldn't resolve the resistivity, so none is given. The perfect crystal should give zero, but on average over the functionals it gives over half as much as these cells, as the fit can take low transitions between a crystal's own bands for scattering."]}, "run_times": ["relaxations with the learned potential PET-MAD, and not DFT, 4 runs (192 atoms): 34 to 41 s each on 4 vCPUs (AMD EPYC).", "PBEsol test for moments, in VASP, 4 runs (192 atoms): 1,492 to 2,392 s each on 32 vCPUs (AMD EPYC).", "PBEsol relaxation, in VASP, 14 runs (192 atoms): 1,229 to 10,508 s each on 32 vCPUs (AMD EPYC, Intel Xeon).", "r²SCAN single point with optical matrix elements, in VASP, 6 runs (192 atoms): 1,811 to 28,619 s each on 32 vCPUs (AMD EPYC).", "PBEsol single point with optical matrix elements, in VASP, 6 runs (192 atoms): 1,399 to 8,126 s each on 32 vCPUs (AMD EPYC, Intel Xeon).", "LDA single point with optical matrix elements, in VASP, 6 runs (192 atoms): 865 to 6,641 s each on 32 vCPUs (AMD EPYC, Intel Xeon)."]}